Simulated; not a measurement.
{"formula": "Nb5B6", "space_group": "Cmmm", "property": "core-level shift in X-ray photoemission", "of": {"line": "B 1s", "reference": "ZrB₂, in space group 191"}, "method": {"name": "r²SCAN without spin–orbit coupling, with a core electron lifted to the Fermi level on one atom in a supercell of 99 atoms, and the valence electrons relaxed (ΔSCF). Our own script subtracts the reference crystal's result", "program": "VASP 6.6.1", "known_error": "In our tests on 43 lines of metals it missed the measured shifts by 0.3 eV on average, and Pd's and Pt's in intermetallics were about 0.6 too high."}, "notes": ["The sites of B are numbered as the structure lists them, and a value without a site is the mean over its atoms.", "A positive shift is a higher binding energy than the reference's. The initial-state part is from the level's depth in the ground state, and the screening part is positive where the hole is screened less well than in the reference. Satellites, vibrations and surfaces are left out.", "The level's depth is from the crystal's own cell, and the screening part from two runs of the supercell with the same settings, with the hole and without. There the hole's atom is a species of its own, and the others may have softer PAW files.", "The reference was calculated at its measured structure."], "values": {"binding_energy_from_the_fermi_level_eV": 188.07, "binding_energy_shift_eV": 0.17, "initial_state_part_eV": 0.33, "screening_part_eV": -0.16, "binding_energy_from_the_fermi_level_by_site_eV": {"B1": 187.79, "B2": 188.06, "B3": 188.36}, "binding_energy_shift_by_site_eV": {"B1": -0.11, "B2": 0.16, "B3": 0.46}, "initial_state_part_by_site_eV": {"B1": 0.09, "B2": 0.34, "B3": 0.57}, "screening_part_by_site_eV": {"B1": -0.2, "B2": -0.17, "B3": -0.11}, "counted_from": "the Fermi level", "reference_counted_from": "the Fermi level"}, "structure": {"cell": {"a": 3.154, "b": 22.803, "c": 3.305}, "sites": [["Nb", "2a", 0, 0, 0], ["Nb", "4i", 0, 0.3858, 0], ["Nb", "4j", 0, 0.1943, 0.5], ["B", "4i", 0, 0.2726, 0], ["B", "4j", 0, 0.0817, 0.5], ["B", "4j", 0, 0.4604, 0.5]], "relaxed_in": "r²SCAN", "starting_structure": "a calculated one from the Materials Project"}, "ground_state": {"method": "r²SCAN", "program": "our DFT code", "energy_above_hull_meV_per_atom": 0, "magnetic_order": "none"}, "run_times": {"this_property": ["VASP, r²SCAN ground state with its core levels, 2 runs: 29 s (3 atoms, 8,379 k-points) and 2.4 min (11 atoms, 880 k-points) on 16 vCPUs (AMD EPYC).", "VASP, r²SCAN ΔSCF core-level binding energy from a ground state and a core-hole run, 4 runs: from 12 min (81 atoms, 48 k-points) to 28 min (99 atoms, 24 k-points) on 16 vCPUs (AMD EPYC), summing to 84 min.", "Together these used 23 vCPU-hours.", "Its runs, timed or not, include those on its reference."]}}